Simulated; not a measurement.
{"formula": "Hg2ZnS3", "space_group": "Cmc2_1", "property": "point defect", "of": {"defect": "S vacancy", "site": ["S", "8b", 0.1558, 0.1774, 0.3876]}, "method": {"name": "DD-RSH-CAM supercell at one k-point, with the atoms held where r²SCAN left them after a search in PBEsol, and corrected for its size", "program": "VASP 6.6.1, with our DFT code for the band gap and the permittivities, and pydefect 0.10.1 for the correction", "known_error": "Seven anion vacancies' levels were 0.2 eV from measured ones on average."}, "notes": ["VASP then ran DD-RSH-CAM on four of the defect's structures and on the perfect cell, with the atoms held. Those are the states that were stable in r²SCAN or might become so, and the hybrid hasn't tested any other charge. The valence-band top is the perfect cell's highest level, moved by r²SCAN's step from its k-point to the true top, and the gap of 1.6 eV is DD-RSH-CAM's by our DFT code. These values leave out spin–orbit coupling, which narrows the ground state's gap by 0.02 eV. DD-RSH-CAM's share of exact exchange falls from 100% at short range to 13% at long range, which is the inverse of the crystal's electronic permittivity, and is half way between at 0.4 Å."], "caution": "The crystal's structure or ground state is in some doubt; see the notes after the results.", "structure": {"cell": {"a": 12.163, "b": 7.035, "c": 6.626}, "sites": [["Hg", "8b", 0.1621, 0.1712, 0], ["Zn", "4a", 0, 0.3397, 0.4985], ["S", "4a", 0, 0.3579, 0.8524], ["S", "8b", 0.1558, 0.1774, 0.3876]], "relaxed_in": "r²SCAN", "starting_structure": "a calculated one from the Alexandria database"}, "values": {"host_band_gap_eV": 1.59, "stable_charges": [2, 0], "transition_levels": [{"charges": "+2/0", "above_valence_band_eV": 1.13, "below_conduction_band_eV": 0.46}]}, "ground_state": {"method": "r²SCAN", "program": "our DFT code", "energy_above_hull_meV_per_atom": 27, "magnetic_order": "none"}, "notes_on_the_results": {"notes": ["Charges from +2 to −2 were calculated, in a supercell of 48 atoms whose images lie 9.7 Å apart. There, at one mean-value k-point, away from Γ, VASP relaxed 15 defect structures with PBEsol, and then, with r²SCAN, the best at each charge that the defect held. A relaxation stops, often at its first step in the second functional, once it is predicted to gain under 4 meV more in the first or 8 meV in the second, and that gain is counted. One that runs out of steps may have up to 50 meV left. The size correction (after Kumagai and Oba) uses a static permittivity of 15.1 to 16.4 by axis. Of two sites it is on the one that is lowest at a charge of +2, by 0.27 eV in PBEsol. Its other charges were started only there, and on another site its levels may differ.", "As the Fermi level rises through the gap, the defect's charge goes from +2 to 0. (+2/0) lies 1.13 eV above the valence-band top and 0.46 eV below the conduction-band bottom. It takes more than one electron at once (negative U), and there the charge +1 lies 0.44 eV higher by a hydrogen-like estimate. No negative state was found to be stable in the gap.", "Counting from the valence-band top, the study from r²SCAN's energies, in HSE06's gap of 1.3 eV, has (+2/0) at 0.78 eV. That puts (+2/0) 0.48 eV below HSE06's conduction-band bottom.", "At a charge of +2, its nearest Zn (at first 2.33 Å away) moves about 0.6 Å outwards, and its 3 nearest Hg (at first 2.57 Å away) move about 0.6 Å outwards. At a charge of 0, its nearest Zn (at first 2.33 Å away) moves about 0.6 Å outwards, and its 3 nearest Hg (at first 2.57 Å away) move about 0.6 Å inwards.", "The remaining notes are on the crystal's structure and ground state.", "Without spin–orbit coupling, a narrow gap in r²SCAN of a compound of Sb, Te, Hg or Tl can be too wide as well as too narrow."]}, "run_times": {"this_property": ["Our DFT code, r²SCAN DFPT permittivity and Born charges with their ground state (12 atoms, 126 k-points, further k-points of its own for the field's response): 79 s on 16 vCPUs (AMD EPYC).", "Our DFT code, RPA@r²SCAN dielectric matrix at one q-point with its ground state (12 atoms, 4 k-points, 1,182 empty bands, 150 eV screening cutoff): 38 s on 16 vCPUs (AMD EPYC).", "Our DFT code, DD-RSH-CAM single point (12 atoms, 64 k-points): 2.0 min on 16 vCPUs (AMD EPYC).", "Our DFT code, r²SCAN single point (12 atoms, 36 k-points): 11 s on 4 vCPUs (AMD EPYC).", "Our DFT code, HSE06 single point (12 atoms, 64 k-points): 1.7 min on 16 vCPUs (AMD EPYC).", "Our DFT code, r²SCAN single point with band energies (12 atoms, 64 k-points, bands at 4 k-points): 15 s on 4 vCPUs (AMD EPYC).", "Our DFT code, r²SCAN DFPT Γ-point phonons, permittivity and Born charges with their ground state (12 atoms, 126 k-points, further k-points of its own for the field's response): 1.8 min on 16 vCPUs (AMD EPYC).", "pydefect, finite-size charge corrections, 18 runs: 2 to 6 s each on 4 vCPUs, summing to 56 s.", "Its runs, timed or not, include those on the perfect crystal, and the semilocal search for the defect's structures."]}}